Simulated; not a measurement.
{"formula": "Er2S3", "space_group": "P2_1/m", "property": "relaxed structure and ground state", "method": {"name": "optB86b-vdW", "program": "VASP 6.6.1", "in_general": "The crystal is relaxed with density functional theory in VASP, a plane-wave PAW code, using optB86b-vdW, a nonlocal van der Waals functional, with spin. DFT starts from a learned potential's guess (PET-MAD or PET-OMat) where that lies near the starting structure, and from the starting structure too where the guess goes far. A few collinear magnetic orders are tried wherever a moment survives, and the relaxation keeps the starting symmetry unless such an order lowers it. All this is at 0 K, for perfectly ordered crystals, without zero-point energy, spin–orbit coupling or a Hubbard U. VASP gives the energies, forces and stresses, and our own optimiser moves the atoms and the cell, with the stress corrected for the finite cutoff.", "caveats": ["Holding 4f in the core can leave false steps in formation energy against La and Lu, which keep it in the valence. We haven't measured them in optB86b-vdW. A frozen 4f shell overstates the lanthanides' contraction. In our r²SCAN tests against measured cells, insulators' volumes were typically 2% too large with Pr or Nd and 1 to 2% too small with Dy to Tm, against 0.5% too large with Y, La or Lu.", "Our PAW files hold the 4f electrons of Er in the core, as those of a trivalent ion, so its 4f moments and levels are left out unless a method treats that shell by name."]}, "notes": ["Er is calculated as trivalent, with its 4f electrons held in the core, so their moment and levels are left out.", "Holding 4f in the core can leave false steps in formation energy against La and Lu, which keep it in the valence. We haven't measured them in optB86b-vdW. A frozen 4f shell overstates the lanthanides' contraction. In our r²SCAN tests against measured cells, insulators' volumes were typically 2% too large with Pr or Nd and 1 to 2% too small with Dy to Tm, against 0.5% too large with Y, La or Lu."], "values": {"volume_Å3_per_atom": 22.78, "density_g_per_cm3": 6.28, "formation_energy_eV_per_atom": -2.187, "band_gap_eV": 1.38, "least_direct_gap_eV": 1.38, "magnetic_order_without_4f_moments": "none"}, "structure": {"cell": {"a": 10.056, "b": 3.95, "c": 17.408, "beta": 98.67}, "sites": [["Er", "2e", 0.0146, 0.25, 0.1013], ["Er", "2e", 0.3106, 0.25, 0.4786], ["Er", "2e", 0.3119, 0.25, 0.7791], ["Er", "2e", 0.3759, 0.25, 0.0701], ["Er", "2e", 0.6695, 0.25, 0.7188], ["Er", "2e", 0.9503, 0.25, 0.3848], ["S", "2e", 0.1333, 0.25, 0.9681], ["S", "2e", 0.1793, 0.25, 0.317], ["S", "2e", 0.234, 0.25, 0.6264], ["S", "2e", 0.4457, 0.25, 0.9246], ["S", "2e", 0.4936, 0.25, 0.2325], ["S", "2e", 0.5471, 0.25, 0.5764], ["S", "2e", 0.7882, 0.25, 0.8693], ["S", "2e", 0.8643, 0.25, 0.2185], ["S", "2e", 0.8856, 0.25, 0.5333]], "relaxed_in": "optB86b-vdW", "starting_structure": "a measured one from the Crystallography Open Database", "before_relaxation": {"space_group": "P2_1/m", "cell": {"a": 10.072, "b": 3.976, "c": 17.389, "beta": 98.66}, "sites": [["Er", "2e", 0.0132, 0.25, 0.1014], ["Er", "2e", 0.311, 0.25, 0.4794], ["Er", "2e", 0.313, 0.25, 0.7796], ["Er", "2e", 0.3755, 0.25, 0.07], ["Er", "2e", 0.6705, 0.25, 0.7188], ["Er", "2e", 0.9508, 0.25, 0.3849], ["S", "2e", 0.1331, 0.25, 0.9685], ["S", "2e", 0.1795, 0.25, 0.3171], ["S", "2e", 0.2321, 0.25, 0.6269], ["S", "2e", 0.4474, 0.25, 0.9244], ["S", "2e", 0.4925, 0.25, 0.2323], ["S", "2e", 0.5481, 0.25, 0.5762], ["S", "2e", 0.7892, 0.25, 0.8688], ["S", "2e", 0.863, 0.25, 0.2176], ["S", "2e", 0.8847, 0.25, 0.5335]]}}, "measured": ["Measured at an unlisted temperature: a = 10.072 Å, b = 3.976 Å, c = 17.389 Å and β = 98.66° (Journal of Alloys and Compounds 323, 91, 2001; COD 1526828). The relaxed volume is 0.7% smaller. In the measured cell, the relaxed fractional coordinates put every atom within 0.03 Å of its measured place."], "notes_on_the_results": {"notes": ["Relaxed Er₂S₃: space group P2_1/m, 30 atoms in the primitive cell, 22.78 Å³ per atom, 6.28 g/cm³", "Neighbours: Er1 and Er3 have 6 S at 2.65 to 2.81 Å [ErS₆ octahedron, angles 77 to 109°]. Er2, Er4 and Er6 have 7 S at 2.66 to 2.92 Å. Er5 has 6 S at 2.60 to 2.78 Å [ErS₆ octahedron, angles 84 to 98°]. S1, S2, S3 and S8 have 4 Er at 2.62 to 2.92 Å. S4 and S6 have 4 Er at 2.60 to 2.73 Å. S5, S7 and S9 have 5 Er at 2.71 to 2.90 Å. The shortest Er–Er distance is 3.74 Å.", "Formation energy: −2.187 eV per atom, from hcp Er (space group P6_3/mmc) and orthorhombic S₈ (space group Fddd).", "Magnetism: no moments survive from a start with parallel spins. Er's 4f moment is left out, since its 4f electrons are held in the core.", "Band gap (optB86b-vdW): 1.38 eV, direct, at Γ."]}, "run_times": {"this_calculation": ["The learned potential PET-OMat, first guess at the structure, which DFT may not use (30 atoms): 8 s on 4 vCPUs (Intel Xeon).", "VASP, optB86b-vdW single point, 2 runs (30 atoms): 2.0 min (8 k-points, spin-polarised, light settings) and 2.9 min (30 k-points) on 32 vCPUs.", "The learned potential PET-OMat, finite-difference Hessian to precondition DFT's relaxation (30 atoms): 10 s on 4 vCPUs (Intel Xeon).", "VASP, optB86b-vdW relaxation (30 atoms, 8 k-points, 3 steps): 3.6 min on 32 vCPUs (AMD EPYC).", "VASP, optB86b-vdW single point with band energies (30 atoms, 16 k-points, bands at 57 k-points): 6.6 min on 32 vCPUs (AMD EPYC).", "Together these used 8.1 vCPU-hours."]}}